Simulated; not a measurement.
{"reaction": "GaCpMe2 → GaCpMe + Me", "what": "Loss of Me from (cyclopentadienyl)dimethylgallium as a radical, in the gas", "ligands": {"Cp": "cyclopentadienyl", "Me": "methyl"}, "about": "Each species is calculated as one uncharged molecule in vacuum, in its lowest form found, whatever its form in a real solid, liquid or vapour. Molecules are chosen to fill series, and some have never been made.", "series": ["Loss of Me from MCpMe2 as a radical, in the gas", "Loss of Me from GaMe2Z as a radical, in the gas"], "method": {"program": "The DFT code, in Gaussian basis sets, with all electrons and scalar relativity (X2C).", "structures": "Shapes, conformers and spins were searched with the learned potential OrbMol-v2. The lowest few of each spin were then relaxed in PBE0-D3(BJ), which also gave the harmonic vibrations. That used x2c-TZVPPall on C and H, and the energies' basis on other atoms.", "energies": "Single points on those structures, each with a search for lower electronic states, in x2c-TZVPPall (quadruple zeta from K on) with added diffuse functions, and with no counterpoise correction. Open shells are unrestricted, and so is a singlet where that lowers it. Each species has the spin that is lowest in ωB97M-V, which is the main method. ωB97M(2) is a double hybrid.", "CCSD(T)": "On restricted Hartree–Fock orbitals, in x2c-TZVPPall, plus MP2's change on going to x2c-QZVPPall with added diffuse functions. Hf to Hg instead have cc-pwCVTZ-PP and cc-pwCVQZ-PP, with core potentials. The valence is correlated, with any shells just under it, and the rest is frozen. It isn't extrapolated to a complete basis.", "thermal_terms": "An ideal gas at 1 bar, of rigid rotors with PBE0-D3(BJ)'s unscaled harmonic vibrations. The entropy of modes under about 100 cm⁻¹ is damped by Grimme's formula. Only one conformer counts, so entropies and free energies of floppy molecules are rough. All the methods share these terms, and the spin–orbit shift.", "charges_and_bond_orders": "Intrinsic charges and spin populations come from the DFT code's own form of intrinsic atomic orbitals, and bond orders are Wiberg–Mayer indices in similar orbitals.", "spin_orbit_coupling": "Only degenerate radicals' first-order lowering is counted, from their PBE0 orbitals, or for a free atom from the DFT code's built-in PBE atom."}, "check_against_measurements": "This reaction counts as unchecked, as the check had too few cases like it. On 36 measured main-group bond enthalpies (nearly all to H, halogens or alkyls, and none of them to Ga or In), ωB97M-V is off by a mean of 10 kJ/mol (3.1%), and passes the marks that were set beforehand.", "check_of_the_search": "Of 139 random reactions that were searched again, with 2.5 times the effort and other random starts, 0 of 263 species and 2 of 32 saddles came out over 4 kJ/mol lower. The largest fall in a barrier was 41 kJ/mol (13%). The reaction enthalpies moved by a mean of 0.1 kJ/mol (0.04%). That leaves out 1 whose repeat hadn't ended.", "products_less_reactants": {"enthalpy_at_298_K_kJ_per_mol": {"ωB97M-V": 306.4, "PBE0-D3(BJ)": 300.4, "r²SCAN-D4": 285.5, "ωB97M(2)": 312.0, "CCSD(T)": 309.1}, "agreement": "The 5 values agree on its sign. They span 26 kJ/mol, or 9% of ωB97M-V's.", "its_parts_kJ_per_mol": {"ωB97M-V electronic energy": 321.0, "spin–orbit shift": 0.0, "PBE0-D3(BJ) zero-point energy": -20.0, "heating to 298 K": 5.4}, "PBE0-D3(BJ)_entropy_at_298_K_J_per_mol_K": 165, "ωB97M-V_Gibbs_energy_at_1_bar_kJ_per_mol": {"298 K": 257, "500 K": 223, "700 K": 190}, "D3(BJ)_dispersion's_part_of_PBE0's_value_kJ_per_mol": 10.6}, "the_broken_bond_in_PBE0-D3(BJ)": {"ligand": "Me", "distances_Å": {"Ga–C": 1.963}, "bond_order": 0.87, "relaxed_force_constant_N_per_m": 227, "ligand's_intrinsic_charge_e": -0.3, "ligand's_Bader_charge_e": -0.42, "electronic_energy_to_part_the_unrelaxed_fragments_kJ_per_mol": 351, "their_relaxation_afterwards_kJ_per_mol": {"the rest": -1, "the ligand": -35}}, "ceilings_on_the_rate": {"method": "A rough ceiling, as no path was searched: the equilibrium constant, times the rate at which the two products would rejoin if every collision of hard spheres 5 Å across did so, and at most kT/h. A barrier to rejoining, a change of spin or the need to line up makes the real rate lower, perhaps by powers of ten. It's the forward rate alone, in the high-pressure limit, so a small molecule at a reactor's pressure can be far slower, and a surface far faster. The rates aren't checked against measurements, and an error of 10 kJ/mol changes one 8-fold at 300 °C. The methods share their entropies, whose error can be tenfold too, and isn't in the spread.", "200 °C": {"log10_of_the_rate_per_s": {"ωB97M-V": -15.1, "PBE0-D3(BJ)": -14.5, "r²SCAN-D4": -12.8, "ωB97M(2)": -15.7, "CCSD(T)": -15.4}, "spread_across_methods_in_powers_of_ten": 2.9, "in_ωB97M-V": {"set_by": "the products' parting", "ΔH_kJ_per_mol": 307, "log10_of_the_prefactor_of_exp(−ΔH/RT)_per_s": 18.7}}, "300 °C": {"log10_of_the_rate_per_s": {"ωB97M-V": -9.3, "PBE0-D3(BJ)": -8.7, "r²SCAN-D4": -7.4, "ωB97M(2)": -9.8, "CCSD(T)": -9.5}, "spread_across_methods_in_powers_of_ten": 2.4, "in_ωB97M-V": {"set_by": "the products' parting", "ΔH_kJ_per_mol": 306, "log10_of_the_prefactor_of_exp(−ΔH/RT)_per_s": 18.7}}, "400 °C": {"log10_of_the_rate_per_s": {"ωB97M-V": -5.1, "PBE0-D3(BJ)": -4.7, "r²SCAN-D4": -3.5, "ωB97M(2)": -5.6, "CCSD(T)": -5.3}, "spread_across_methods_in_powers_of_ten": 2.1, "in_ωB97M-V": {"set_by": "the products' parting", "ΔH_kJ_per_mol": 306, "log10_of_the_prefactor_of_exp(−ΔH/RT)_per_s": 18.6}}}, "species": [{"species": "GaCpMe2", "name": "(cyclopentadienyl)dimethylgallium", "formula": "C7H11Ga", "spin": "singlet", "starts_relaxed": {"by the learned potential": 24, "by DFT, until clearly higher": 2}, "in_PBE0-D3(BJ)": {"bonds_to_the_centre": [{"ligand": "Cp", "count": 1, "binds": "by 2 of its 5 possible donor atoms", "distances_Å": {"Ga–C": [2.177, 2.178, 2.846, 2.847, 3.187]}, "sum_of_those_bonds'_orders": 1.0, "ligand's_intrinsic_charge_e": -0.34}, {"ligand": "Me", "count": 1, "distances_Å": {"Ga–C": 1.963}, "bond_order": 0.87, "relaxed_force_constant_N_per_m": 227, "ligand's_intrinsic_charge_e": -0.3}, {"ligand": "Me", "count": 1, "distances_Å": {"Ga–C": 1.946}, "bond_order": 0.91, "relaxed_force_constant_N_per_m": 240, "ligand's_intrinsic_charge_e": -0.27}], "angles_degrees": {"C–Ga–C": [126], "C–Ga–Cp": [113, 121]}, "centre's_charge_e": {"intrinsic": 0.91, "Bader": 1.31}, "dipole_moment_D": 1.12, "highest_filled_level_eV": -6.52, "orbital_gap_eV": 5.91, "zero_point_energy_kJ_per_mol": 406.9, "entropy_at_298_K_J_per_mol_K": 415, "strongest_harmonic_infrared_bands_[cm⁻¹,km/mol]": [[358, 34], [545, 35], [778, 229], [819, 94], [1015, 38]], "atoms_Å": "Ga 0.000 0.000 0.000; C 0.271 -0.019 -2.160; C -0.921 0.567 -2.633; C -1.961 -0.352 -2.488; C -1.451 -1.522 -1.920; C -0.068 -1.354 -1.704; H 1.275 0.349 -2.323; H -1.008 1.573 -3.018; H -3.001 -0.166 -2.716; H -2.017 -2.404 -1.661; H 0.645 -2.135 -1.475; C 1.720 -0.117 0.939; H 2.498 -0.549 0.308; H 2.045 0.875 1.258; H 1.621 -0.733 1.836; C -1.672 0.677 0.730; H -1.542 1.717 1.037; H -1.944 0.100 1.617; H -2.480 0.618 0.004"}}, {"species": "GaCpMe", "name": "(cyclopentadienyl)(methyl)gallium", "formula": "C6H8Ga", "spin": "doublet", "⟨S²⟩_in_ωB97M-V": 0.757, "starts_relaxed": {"by the learned potential": 24, "by DFT, until clearly higher": 3}, "in_PBE0-D3(BJ)": {"bonds_to_the_centre": [{"ligand": "Cp", "count": 1, "binds": "by 5 of its 5 possible donor atoms", "distances_Å": {"Ga–C": [2.285, 2.366, 2.368, 2.563, 2.565]}, "sum_of_those_bonds'_orders": 1.18, "ligand's_intrinsic_charge_e": -0.3}, {"ligand": "Me", "count": 1, "distances_Å": {"Ga–C": 2.053}, "bond_order": 0.87, "relaxed_force_constant_N_per_m": 112, "ligand's_intrinsic_charge_e": -0.23}], "angles_degrees": {"C–Ga–Cp": [131]}, "centre's_charge_e": {"intrinsic": 0.52, "Bader": 0.83}, "centre's_intrinsic_spin_population": 0.61, "dipole_moment_D": 0.87, "highest_filled_level_eV": -4.98, "orbital_gap_eV": 2.8, "zero_point_energy_kJ_per_mol": 308.8, "entropy_at_298_K_J_per_mol_K": 386, "strongest_harmonic_infrared_bands_[cm⁻¹,km/mol]": [[270, 36], [421, 21], [782, 59], [814, 156], [1039, 15]], "atoms_Å": "Ga 0.000 0.000 0.000; C 2.282 -0.064 0.104; C 1.857 -1.030 1.049; C 1.358 -2.150 0.334; C 1.426 -1.862 -1.033; C 1.970 -0.560 -1.185; H 2.740 0.887 0.328; H 1.962 -0.954 2.121; H 0.946 -3.045 0.776; H 1.077 -2.494 -1.835; H 2.176 -0.061 -2.120; C -0.313 1.991 0.390; H -1.380 2.201 0.378; H 0.115 2.199 1.371; H 0.206 2.557 -0.384"}}, {"species": "Me", "name": "methyl radical", "formula": "CH3", "smiles": "[CH3]", "spin": "doublet", "⟨S²⟩_in_ωB97M-V": 0.753}], "run_times": ["search over shapes, conformers and spins, with the learned potential OrbMol-v2, 3 runs (4 to 19 atoms): 14 to 122 s each on 4 vCPUs (AMD EPYC).", "PBE0-D3(BJ) relaxations and vibrations, in the DFT code, 2 runs (15 to 19 atoms): 225 to 313 s each on 8 vCPUs (AMD EPYC).", "single points in four functionals, with PBE0's charges and bond orders, in the DFT code, 2 runs (15 to 19 atoms): 84 to 119 s each on 8 vCPUs (AMD EPYC).", "PBE0-D3(BJ) relaxations and vibrations, in the DFT code (4 atoms): 14 s on 4 vCPUs (Intel Xeon).", "single points in four functionals, with PBE0's charges and bond orders, in the DFT code (4 atoms): 15 s on 4 vCPUs (AMD EPYC).", "CCSD(T) in a triple-zeta basis, and MP2 in a quadruple-zeta one, in the DFT code, 2 runs (15 to 19 atoms): 459 to 795 s each on 16 vCPUs (AMD EPYC).", "CCSD(T) in a triple-zeta basis, and MP2 in a quadruple-zeta one, in the DFT code (4 atoms): 4 s on 4 vCPUs (AMD EPYC).", "PBE0-D3(BJ) single points of the two unrelaxed fragments, in the DFT code (15 atoms): 10 s on 4 vCPUs (AMD EPYC)."]}